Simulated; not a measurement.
{"property": "migration barrier of a dopant or an impurity", "host": "GaSb", "host_structure": "zinc-blende", "guest": "Si", "defect": "interstitial Si", "charge": 2, "unpaired_electrons": 0, "choice_of_charge": "A rough first look in r²SCAN tried the charges +4, +2 and 0, and set aside +4, for which it had no lowest form that held its carriers. This one was taken as the lowest of the rest over part of the gap. It needn't be the stable one at a given Fermi level.", "definition": "The highest point of the lowest path that was found on which the guest can travel without end in at least one direction, counted from the defect's lowest form (a form is a relaxed local minimum), at a fixed charge and spin. As for diffusion in equilibrium, the path needn't pass through that form, though a guest that starts there has to get out of it first. The guest may take a host atom's site while that atom stays beside it (within 3.3 Å for the lowest form, unless the path has a lower one, and about 4.7 Å on the way, or 0.3 Å more in the larger cell). It leaves out the energy to form the defect, and any trapping at others.", "method": "Plane-wave PAW DFT in our DFT code, on the host's r²SCAN lattice, with the supercell fixed and all atoms free. Forms were relaxed from many starts and joined by climbing-image elastic bands, in r²SCAN at 420 eV, in 64 sites with 2×2×2 k-points. The search then went on from its low forms and hops in 128 sites with one mean-value k-point. In all it took 94 relaxations and 56 bands in r²SCAN. r²SCAN's barrier is from single points on the deciding structures, at 520 eV with 2×2×2 k-points. HSE06's adds to each of those the change from r²SCAN to HSE06 in the 64-site cell, where both relaxed the forms and the bands. HSE06 had no search of its own. The barrier has no spin polarisation. Single points at 420 eV, with the searches' k-points, then tested the lowest form and the highest saddle against r²SCAN's triplet and, if that lay under 2.5 eV above, against a start with opposite spins. Warnings about magnetism can come from those. A charged cell has a uniform background, and no correction, which would nearly cancel in a barrier. There is no zero-point, thermal, spin–orbit or added dispersion term.", "known_errors": "Against measured barriers of interstitials, r²SCAN missed 13 in covalent semiconductors, mostly silicon, by 0.11 eV on average (at worst 0.75 too low); 5 of H, Li and He in TiO₂, SnO₂ and In₂O₃ by 0.42 eV on average (at worst 1.15 too low); and 10 loosely measured ones, most in nitrides, by 0.43 eV on average (at worst 1.15 too low). HSE06 did about as well. None was of a halogen or in HfO₂, ZrO₂ or Al₂O₃, and a measured barrier can include trapping or be along a harder direction. The search can miss a lower form or path. A second one, with other random starts and twice the effort, moved 3 of 97 barriers by over 0.1 eV. VASP, on the same structures, came within 0.02 eV of 18 r²SCAN barriers of closed-shell defects in hosts with a gap, on average, and 0.11 at worst.", "migration_barrier_eV": {"r2SCAN": 1.35, "HSE06": 1.48}, "r2SCAN_barrier_is_for_travel": "in all three dimensions", "directions": {"about": "These are r²SCAN's as relaxed, and those by extent count from form A. Directions and planes are in the conventional cell, and stand for their equivalents, which together may span more dimensions than one path does. All but the lowest had a lighter search, and so are upper bounds.", "r2SCAN_barriers_by_extent_of_travel_eV": {"in all three dimensions": 1.28}, "if_it_never_rests_on_a_host_site": {"r2SCAN_barrier_eV": 1.17, "from_a_form_whose_r2SCAN_energy_is_eV": 0.35, "which_is": "Si between the sites. Nearest to the guest are 4 Ga at 2.75 to 2.79 Å and 6 Sb at 3.07 to 3.13 Å."}}, "path": {"about": "Structures and energies here are r²SCAN's as relaxed, before the final single points, and energies count from form A. A letter stands for all of a form's copies by symmetry, and a hop may be taken either way. Up to five of the lowest forms are listed, with those on the path. Other atoms than those named may lie well off their sites.", "forms": {"A": {"r2SCAN_energy_eV": 0.0, "is": "Si on a site of Ga, with a displaced Ga atom 2.7 Å from it. Nearest to the guest are 4 Sb at 2.65 to 2.67 Å and 1 Ga at 2.74 Å."}, "B": {"r2SCAN_energy_eV": 0.34, "is": "Si on a site of Ga, with a displaced Ga atom 3.2 Å from it. Nearest to the guest are 4 Sb at 2.62 to 2.69 Å and 1 Ga at 3.21 Å."}, "C": {"r2SCAN_energy_eV": 0.35, "is": "Si between the sites. Nearest to the guest are 4 Ga at 2.75 to 2.79 Å and 6 Sb at 3.07 to 3.13 Å."}, "D": {"r2SCAN_energy_eV": 0.51, "is": "Si between the sites. Nearest to the guest are 4 Sb at 2.71 to 2.74 Å and 6 Ga at 3.14 to 3.18 Å."}, "E": {"r2SCAN_energy_eV": 1.06, "is": "Si 0.8 Å from a site of Ga, with a displaced Ga atom 2.3 Å from it. Nearest to the guest are 1 Ga at 2.27 Å and 3 Sb at 2.59 to 2.61 Å."}}, "hops": [{"hop": 1, "between": ["A", "C"], "largest_moves": "Ga by 2.7 Å and Si by 2.6 Å", "r2SCAN_energies_along_it_eV": [0.0, 0.2, 0.88, 1.28, 1.24, 1.2, 1.08, 1.08, 0.88, 0.47, 0.35], "is_the_highest": true}], "a_sequence_of_hops_that_repeats": [1, 1], "at_the_highest_saddle": "Nearest to the guest are 1 Ga at 2.43 Å and 3 Sb at 2.58 to 2.64 Å."}, "r2SCAN_as_relaxed_by_sites_in_the_supercell_eV": {"64": 1.38, "128": 1.28, "64, for the larger cell's form and saddle": 1.38}, "structures": {"about": "The cells are the host's r²SCAN ones. The atoms are those within 4.5 Å of the guest, in Å from it, as r²SCAN relaxed them. The saddle needn't lie beside the lowest form.", "space_group": "F-43m (216)", "conventional_cell_ang": [[6.132, 0.0, 0.0], [0.0, 6.132, 0.0], [0.0, 0.0, 6.132]], "supercell_ang": [[0.0, 12.265, 12.265], [12.265, 0.0, 12.265], [12.265, 12.265, 0.0]], "lowest_form": ["Si 0.00 0.00 0.00", "Sb -1.52 -1.53 -1.53", "Sb -1.59 1.52 1.52", "Sb 1.52 1.52 -1.59", "Sb 1.52 -1.59 1.52", "Ga 1.57 1.59 1.59", "Ga -3.07 0.02 -3.07", "Ga -3.07 -3.07 0.02", "Ga 0.02 -3.07 -3.07", "Ga 3.08 -0.06 -3.11", "Ga -0.06 -3.11 3.08", "Ga 3.08 -3.11 -0.06", "Ga -0.06 3.08 -3.11", "Ga -3.11 3.08 -0.06", "Ga -3.11 -0.06 3.08", "Ga -0.07 3.14 3.14", "Ga 3.14 3.14 -0.07", "Ga 3.14 -0.07 3.14"], "highest_saddle": ["Si 0.00 0.00 0.00", "Ga 0.07 1.72 1.71", "Sb 1.17 -1.61 1.64", "Sb 1.17 1.64 -1.61", "Sb -1.96 -1.24 -1.24", "Sb -2.52 2.07 2.07", "Ga -0.48 -2.83 -2.83", "Ga 2.66 -3.09 0.03", "Ga 2.66 0.03 -3.09", "Ga 2.58 0.08 3.16", "Ga 2.58 3.16 0.08", "Ga -0.56 -2.97 3.20", "Ga -0.56 3.20 -2.97"]}, "warnings_in_any_run_including_those_set_aside": {"cutoff_below_recommended": "The cutoff of 420 eV is below the recommended 500 eV.", "neb_end_point": "The last end point has a residual force of 0.0549 eV/Å, so the barrier from this end point is underestimated.", "lost_moment": "An atom or the cell lost its initial magnetic moment."}, "run_times": ["a first look at one charge, with several r²SCAN relaxations side by side, in our DFT code (65 atoms): 1,113 s on 16 vCPUs (AMD EPYC).", "a stretch of the search, which is many r²SCAN relaxations and elastic bands, in our DFT code, 7 runs (65 to 129 atoms): 832 to 6,689 s each on 16 vCPUs (AMD EPYC).", "r²SCAN single point, in our DFT code, 2 runs (65 atoms): 78 to 87 s each on 16 vCPUs (AMD EPYC).", "r²SCAN single point, at the higher cutoff and on the finer mesh, in our DFT code, 2 runs (129 atoms): 209 to 211 s each on 16 vCPUs (AMD EPYC).", "relaxations in r²SCAN and then in HSE06, in our DFT code (65 atoms): 392 s on 16 vCPUs (AMD EPYC).", "elastic bands in r²SCAN and then in HSE06, with their ends' relaxations, in our DFT code (65 atoms): 1,350 s on 32 vCPUs (AMD EPYC).", "HSE06 single point, in our DFT code (65 atoms): 363 s on 16 vCPUs (AMD EPYC).", "r²SCAN single points that test a closed shell against spin-polarised states, in our DFT code (129 atoms): 562 s on 16 vCPUs (AMD EPYC).", "r²SCAN and HSE06 single points that test a closed shell against spin-polarised states, in our DFT code, 2 runs (65 atoms): 1,937 to 2,147 s each on 16 vCPUs (AMD EPYC)."]}